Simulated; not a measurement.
{"formula": "K2Ti8O17", "space_group": "C2/m", "property": "electric field gradients and quadrupole couplings", "method": {"name": "r²SCAN", "program": "dft", "known_error": "In our tests on 74 crystals, 83 quadrupole couplings of various elements lay typically 10% from the measured ones, and within 25% four times in five, though small ones can be far off."}, "notes": ["The gradients are for atoms at rest. Vzz is the tensor's principal value of largest size. A coupling is the size of eQVzz/h, for the isotope's tabulated quadrupole moment Q (Stone, IAEA, INDC(NDS)-0833, 2021). A site's number counts its element's sites in the structure's order.", "The remaining notes are on the crystal's structure and ground state.", "In a wide-gap oxide of Ti, V, Nb, Ta, Mo or W, the gap in r²SCAN is typically 0 to 15% below the measured edge of absorption, by our tests."], "caution": "Some of these results are doubtful; see the notes after them.", "values": {"sites": {"K": {"Vzz_1e21_V_per_m2": 2.38, "asymmetry": 0.22, "isotope": "39K", "quadrupole_coupling_size_MHz": 3.47, "highest_NQR_line_MHz": 1.75}, "Ti1": {"Vzz_1e21_V_per_m2": 2.2, "asymmetry": 0.38, "Vzz_axis": "at 13° to its shortest bond (to O)", "isotope": "49Ti", "quadrupole_coupling_size_MHz": 13.1, "highest_NQR_line_MHz": 2.78}, "Ti2": {"Vzz_1e21_V_per_m2": -5.05, "asymmetry": 0.59, "Vzz_axis": "at 24° to its shortest bond (to O)", "isotope": "49Ti", "quadrupole_coupling_size_MHz": 30.2, "highest_NQR_line_MHz": 6.23}, "Ti3": {"Vzz_1e21_V_per_m2": -5.16, "asymmetry": 0.52, "Vzz_axis": "at 39° to its shortest bond (to O)", "isotope": "49Ti", "quadrupole_coupling_size_MHz": 30.8, "highest_NQR_line_MHz": 6.42}, "Ti4": {"Vzz_1e21_V_per_m2": 2.08, "asymmetry": 0.92, "Vzz_axis": "at 65° to its shortest bond (to O)", "isotope": "49Ti", "quadrupole_coupling_size_MHz": 12.4, "highest_NQR_line_MHz": 2.42}, "O1": {"Vzz_1e21_V_per_m2": -1.7, "asymmetry": 0.34, "isotope": "17O", "quadrupole_coupling_size_MHz": 1.05, "highest_NQR_line_MHz": 0.309}, "O2": {"Vzz_1e21_V_per_m2": -1.15, "asymmetry": 0.95, "isotope": "17O", "quadrupole_coupling_size_MHz": 0.71, "highest_NQR_line_MHz": 0.189}, "O3": {"Vzz_1e21_V_per_m2": 0.57, "asymmetry": 0.67, "isotope": "17O", "quadrupole_coupling_size_MHz": 0.353, "highest_NQR_line_MHz": 0.099}, "O4": {"Vzz_1e21_V_per_m2": -1.52, "asymmetry": 0.2, "isotope": "17O", "quadrupole_coupling_size_MHz": 0.938, "highest_NQR_line_MHz": 0.279}, "O5": {"Vzz_1e21_V_per_m2": 1.11, "asymmetry": 0.37, "isotope": "17O", "quadrupole_coupling_size_MHz": 0.686, "highest_NQR_line_MHz": 0.201}, "O6": {"Vzz_1e21_V_per_m2": 1.53, "asymmetry": 0.96, "isotope": "17O", "quadrupole_coupling_size_MHz": 0.95, "highest_NQR_line_MHz": 0.253}, "O7": {"Vzz_1e21_V_per_m2": 2.29, "asymmetry": 0.38, "isotope": "17O", "quadrupole_coupling_size_MHz": 1.42, "highest_NQR_line_MHz": 0.414}, "O8": {"Vzz_1e21_V_per_m2": 2.37, "asymmetry": 0.13, "isotope": "17O", "quadrupole_coupling_size_MHz": 1.47, "highest_NQR_line_MHz": 0.438}, "O9": {"Vzz_1e21_V_per_m2": -3.5, "asymmetry": 0.59, "isotope": "17O", "quadrupole_coupling_size_MHz": 2.16, "highest_NQR_line_MHz": 0.613}}}, "structure": {"cell": {"a": 15.752, "b": 3.768, "c": 12.03, "beta": 96.04}, "sites": [["K", "4i", 0.446, 0, 0.1959], ["Ti", "4i", 0.1104, 0, 0.0699], ["Ti", "4i", 0.1522, 0, 0.3272], ["Ti", "4i", 0.1941, 0, 0.5757], ["Ti", "4i", 0.241, 0, 0.8314], ["O", "2a", 0, 0, 0], ["O", "4i", 0.0666, 0, 0.2168], ["O", "4i", 0.108, 0, 0.461], ["O", "4i", 0.1513, 0, 0.7092], ["O", "4i", 0.1693, 0, 0.9344], ["O", "4i", 0.229, 0, 0.1813], ["O", "4i", 0.2722, 0, 0.4325], ["O", "4i", 0.313, 0, 0.6782], ["O", "4i", 0.3615, 0, 0.9161]], "relaxed_in": "r²SCAN", "starting_structure": "a calculated one from the Materials Project"}, "ground_state": {"method": "r²SCAN", "program": "dft", "energy_above_hull_meV_per_atom": 14, "magnetic_order": "none"}, "notes_on_the_results": {"notes": ["Where the asymmetry is near 1, Vzz's sign and axis say little."]}, "run_times": {"this_property": ["r²SCAN single point with electric field gradients (27 atoms, 120 k-points): 9 s on 16 vCPUs (AMD EPYC)."]}}